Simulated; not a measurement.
{"formula": "Cs5As2Br12", "space_group": "R-3m", "property": "relaxed structure and formation energy", "method": {"name": "r²SCAN+rVV10", "program": "dft"}, "notes": ["The hull is built from a list of measured and predicted phases of these elements, in the same method. Most of those were relaxed by a learned potential and then loosely by DFT, which in a few left the potential's cell as it was.", "The states at the Fermi level are averaged over about 0.1 eV.", "A label such as Cs1 counts that element's sites, in the structure's order.", "The formation energy is relative to bcc Cs, grey As and solid Br₂."], "caution": "Some of these results are doubtful; see the notes after them.", "structure": {"cell": {"a": 7.571, "c": 44.367}, "sites": [["Cs", "3a", 0, 0, 0], ["Cs", "6c", 0, 0, 0.2015], ["Cs", "6c", 0, 0, 0.4012], ["As", "6c", 0, 0, 0.0979], ["Br", "18h", 0.1602, 0.8398, 0.1311], ["Br", "18h", 0.1665, 0.8335, 0.7296]], "relaxed_in": "r²SCAN+rVV10", "before_relaxation": {"source": "a calculated one from the Alexandria database", "space_group": "C2/m", "cell": {"a": 13.603, "b": 7.87, "c": 15.931, "beta": 106.99}, "sites": [["Cs", "2a", 0, 0, 0], ["Cs", "4i", 0.2031, 0, 0.6058], ["Cs", "4i", 0.4007, 0, 0.2095], ["As", "4i", 0.095, 0, 0.2906], ["Br", "4i", 0.1015, 0, 0.8131], ["Br", "4i", 0.2843, 0, 0.3897], ["Br", "8j", 0.0503, 0.2328, 0.389], ["Br", "8j", 0.1417, 0.243, 0.1886]]}}, "values": {"formation_energy_eV_per_atom": -1.306, "energy_above_hull_meV_per_atom": 50, "cohesive_energy_eV_per_atom": 2.77, "band_gap_eV": 0.0, "states_at_fermi_level_per_eV_per_atom": 0.49, "unenhanced_sommerfeld_coefficient_mJ_per_K2_per_mol_of_atoms": 1.16, "density_g_per_cm3": 4.01, "volume_Å3_per_atom": 38.64, "magnetic_order": "none", "dimensions_of_bonding": 3, "is_polar": false, "nearest_neighbours_Å": {"As–Br": 2.57, "Cs–Br": 3.55}, "neighbours": {"Cs1": "6 Br at 3.55 Å", "Cs2": "12 Br (6 at 3.76 and 6 at 3.79 Å) [CsBr₁₂ cuboctahedron]", "Cs3": "9 Br (3 at 3.61 and 6 at 3.79 Å)", "As": "6 Br (3 at 2.57 and 3 at 2.68 Å) [AsBr₆ octahedron]", "Br1": "1 As at 2.57 Å and 4 Cs (1 at 3.61, 1 at 3.76 and 2 at 3.79 Å)", "Br2": "1 As at 2.68 Å and 4 Cs (1 at 3.55, 1 at 3.76 and 2 at 3.79 Å)"}, "lowest_mixture_of_other_formulas": [{"formula": "Cs3As2Br9", "space_group": "P-3m1", "share_of_atoms": 0.737, "formation_energy_eV_per_atom": -1.241, "structure_is_by_analogy": true}, {"formula": "CsBr", "space_group": "Pm-3m", "share_of_atoms": 0.158, "formation_energy_eV_per_atom": -2.06, "structure_is_from": "the Materials Project"}, {"formula": "CsBr3", "space_group": "Pnma", "share_of_atoms": 0.105, "formation_energy_eV_per_atom": -1.102, "structure_is_from": "the Materials Project"}], "energy_above_that_mixture_meV_per_atom": 50}, "notes_on_the_results": {"notes": ["DFT reaches this structure both by itself and after a learned potential has taken the relaxation's first steps. No distortion of lower symmetry was looked for, except any that an order of spins or orbitals brings, so the crystal may be unstable against one.", "The crystal's relaxation began in space group C2/m with 19 atoms in the primitive cell, and ended within 0.03 Å of the higher symmetry of space group R-3m.", "No other structure of this formula was found to lie lower.", "The relaxation ended with a net 0.14 μB in its cell of 19 atoms, which counts as only a trace, so the final run had no spin.", "In our runs, under 1% of the halogen-rich crystals that began from a measured structure were metals without moments. So the real crystal may distort, split its valences or take moments, and have a gap, though HSE06 seldom opened one in such a metal's own structure."], "on_the_method": {"known_error": "On compounds with a large volume per atom in our tests, it missed measured formation enthalpies by 0.06 eV per atom and volumes by 1.7% on average. Its competing phases and elements may have used any of our builds. Put on one zero, their energies agreed within 0.13 meV per atom in nine of ten, but about one magnetic run in fifty ended in another state."}}, "run_times": {"relaxation_and_ground_state": ["The learned potential PET-MAD, first guess at the structure, which DFT may not use (19 atoms): 13 s on 4 vCPUs (AMD EPYC).", "r²SCAN+rVV10 single point, 4 runs (19 atoms): from 7 s (15 k-points, spin-polarised) to 15 s (30 k-points, light settings) on 16 vCPUs, summing to 40 s.", "r²SCAN+rVV10 relaxation, 6 runs (19 atoms): from 15 s (24 k-points, spin-polarised, 6 steps) to 4.2 min (64 k-points, spin-polarised, 6 steps) on 16 vCPUs, summing to 9.3 min.", "r²SCAN+rVV10 single point with band energies (19 atoms, 72 k-points, bands at 105 k-points): 22 s on 16 vCPUs (AMD EPYC).", "Together these used 2.8 vCPU-hours."]}}